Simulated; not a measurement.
{"formula": "Cs2PbZnCl6", "space_group": "Fm-3m", "property": "effective masses", "method": {"name": "r²SCAN+rVV10 without spin–orbit coupling or phonons, as the bare bands' conductivity masses, averaged over each edge's carriers at 300 K", "program": "The DFT code and BoltzTraP2 26.3.1", "known_error": "Without spin–orbit coupling, masses in compounds of Tl, Pb, Bi, Po or At can be far off, and in our tests on two lead chalcogenides were about four times the measured ones or more."}, "notes": ["The distance to the next band is the least at one k-point, among the states within 0.1 eV of the edge.", "Spin–orbit coupling on its heavy atoms can change the masses markedly.", "The remaining notes are on the crystal's structure and ground state.", "Without spin–orbit coupling, the gap in r²SCAN+rVV10 of a halide of Tl or Pb is typically about 10% too narrow.", "With spin–orbit coupling a gap in r²SCAN+rVV10 is usually too narrow, so it needn't be nearer the real one than the gap without."], "structure": {"cell": {"a": 10.551}, "sites": [["Cs", "8c", 0.25, 0.25, 0.25], ["Pb", "4a", 0, 0, 0], ["Zn", "4b", 0.5, 0.5, 0.5], ["Cl", "24e", 0.2676, 0, 0]], "relaxed_in": "r²SCAN+rVV10", "starting_structure": "a calculated one from the Alexandria database"}, "values": {"electron_mass_mₑ": 0.36, "electron_density_of_states_mass_mₑ": 0.89, "effective_density_of_conduction_states_at_300_K_per_cm3": 2.1e+19, "conduction_bottom_at": "L", "distance_to_the_next_conduction_band_eV": 2.13, "hole_mass_mₑ": 0.69, "hole_density_of_states_mass_mₑ": 2.0, "effective_density_of_valence_states_at_300_K_per_cm3": 7.3e+19, "valence_top_at": "X", "distance_to_the_next_valence_band_eV": 0.93}, "ground_state": {"method": "r²SCAN+rVV10", "program": "dft", "energy_above_hull_meV_per_atom": 34, "magnetic_order": "none"}, "run_times": {"this_property": ["r²SCAN+rVV10 single point with band energies (10 atoms, 3×3×3 k-mesh, bands at 16 k-points): 10 s on 4 vCPUs (Intel Xeon).", "r²SCAN+rVV10 single point with band energies, 5 runs (10 atoms, 3×3×3 k-mesh): from 5 s (bands at 87 k-points) to 32 s (bands at 320 k-points) on 16 vCPUs (Intel Xeon), summing to 74 s.", "BoltzTraP2, band interpolation and Boltzmann transport (10 atoms, 2 bands, 356 irreducible k-points): 7 s on 4 vCPUs (AMD EPYC).", "Together these used 21 vCPU-minutes."]}}